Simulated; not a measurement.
{"formula": "Sr2Rh5B2", "space_group": "R-3m", "property": "relaxed structure and formation energy", "method": {"name": "r²SCAN", "program": "dft", "known_error": "On alloys and other crystals with few anions or none in our tests, it missed measured formation enthalpies by 0.05 eV per atom and volumes by 1.5% on average. Its competing phases and elements may have used any of our builds. Put on one zero, their energies agreed within 0.13 meV per atom in nine of ten, but about one magnetic run in fifty ended in another state."}, "notes": ["A learned potential took the relaxation's first steps, and DFT finished it. No distortion of lower symmetry was looked for, except any that an order of spins or orbitals brings, so the crystal may be unstable against one.", "The hull is built from a list of measured and predicted phases of these elements, in the same method. Most of those were relaxed by a learned potential and then loosely by DFT, which in a few left the potential's cell as it was.", "In our tests the cohesive energies of 22 transition metals missed by 0.4 eV per atom on average, and a compound carries its elements' errors in proportion.", "The states at the Fermi level are averaged over about 0.1 eV.", "A label such as Sr1 counts that element's sites, in the structure's order.", "The formation energy is relative to fcc Sr (ferromagnetic in r²SCAN, unlike the real metal; the moments lower that metal by about 8 meV per Sr atom), fcc Rh and α-rhombohedral B.", "Our list of phases has no other structure of this formula, so none was compared."], "structure": {"cell": {"a": 5.568, "c": 31.505}, "sites": [["Sr", "6c", 0, 0, 0.3496], ["Sr", "6c", 0, 0, 0.4509], ["Rh", "3a", 0, 0, 0], ["Rh", "9d", 0.5, 0, 0.5], ["Rh", "18h", 0.1626, 0.8374, 0.9258], ["B", "6c", 0, 0, 0.1183], ["B", "6c", 0, 0, 0.2171]], "relaxed_in": "r²SCAN", "before_relaxation": {"source": "a guess, made by putting other elements into another crystal's structure, and relaxing or resizing it with learned potentials", "space_group": "R-3m", "cell": {"a": 5.593, "c": 31.062}, "sites": [["Sr", "6c", 0, 0, 0.3492], ["Sr", "6c", 0, 0, 0.4508], ["Rh", "3a", 0, 0, 0], ["Rh", "9d", 0.5, 0, 0.5], ["Rh", "18h", 0.1629, 0.8371, 0.926], ["B", "6c", 0, 0, 0.1184], ["B", "6c", 0, 0, 0.2165]]}}, "values": {"formation_energy_eV_per_atom": -0.501, "energy_above_hull_meV_per_atom": 0, "cohesive_energy_eV_per_atom": 5.3, "band_gap_eV": 0.0, "states_at_fermi_level_per_eV_per_atom": 0.62, "unenhanced_sommerfeld_coefficient_mJ_per_K2_per_mol_of_atoms": 1.46, "density_g_per_cm3": 8.38, "volume_Å3_per_atom": 15.67, "magnetic_order": "none", "dimensions_of_bonding": 3, "is_polar": false, "nearest_neighbours_Å": {"Rh–B": 2.09, "Rh–Rh": 2.72, "Sr–Sr": 3.1}, "neighbours": {"Sr1": "4 Sr (1 at 3.19 and 3 at 3.37 Å) and 12 Rh (3 at 3.26, 3 at 3.29 and 6 at 3.33 Å)", "Sr2": "2 Sr at 3.10 and 3.19 Å, 12 Rh (6 at 3.10 and 6 at 3.19 Å) and 6 B (3 at 3.21 and 3 at 3.22 Å)", "Rh1": "6 Rh at 2.81 Å and 6 Sr at 3.26 Å", "Rh2": "4 B (2 at 2.22 and 2 at 2.26 Å), 6 Rh (4 at 2.78 and 2 at 2.91 Å) and 4 Sr at 3.19 Å", "Rh3": "2 B at 2.09 and 2.11 Å (100° apart), 6 Rh at 2.72 to 2.91 Å and 5 Sr (2 at 3.10, 1 at 3.29 and 2 at 3.33 Å)", "B1": "6 Rh (3 at 2.09 and 3 at 2.22 Å) and 3 Sr at 3.21 Å", "B2": "6 Rh (3 at 2.11 and 3 at 2.26 Å) and 3 Sr at 3.22 Å"}, "lowest_mixture_of_other_formulas": [{"formula": "SrRh3B2", "space_group": "P6/mmm", "share_of_atoms": 0.667, "formation_energy_eV_per_atom": -0.608, "structure_is_by_analogy": true}, {"formula": "SrRh2", "space_group": "Fd-3m", "share_of_atoms": 0.333, "formation_energy_eV_per_atom": -0.278, "structure_is_from": "the Materials Project"}], "energy_above_that_mixture_meV_per_atom": -3}, "notes_on_the_results": {"notes": ["The relaxed crystal is itself among the listed phases, one built by analogy with a form of Ce₂Ir₅B₂.", "No lower state came from starting with parallel or opposed spins."]}, "run_times": {"relaxation_and_ground_state": ["The learned potential PET-MAD, first guess at the structure, which DFT may not use (18 atoms): 12 s on 4 vCPUs (Intel Xeon).", "r²SCAN single point, 3 runs (18 atoms): from 16 s (196 k-points, light settings) to 19 s (32 k-points, spin-polarised) on 4 vCPUs (AMD EPYC), summing to 51 s.", "r²SCAN single point, 7 runs: from 9 s (18 atoms, 196 k-points, spin-polarised, light settings) to 50 s (36 atoms, 100 k-points, spin-polarised, light settings) on 16 vCPUs (AMD EPYC), summing to 2.7 min.", "r²SCAN relaxation, 2 runs (18 atoms): 13 s (196 k-points, 5 steps) and 22 s (392 k-points, 4 steps) on 16 vCPUs (AMD EPYC).", "r²SCAN single point with band energies (18 atoms, 196 k-points, bands at 98 k-points): 22 s on 16 vCPUs (AMD EPYC).", "Together these used 62 vCPU-minutes."]}}